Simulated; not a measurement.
{"step": "Al(CH3)3* → Al(CH3)2* + CH3*", "covered_by": "Cu*, 32 in the cell, or 21.9 a nm²", "face": "θ-CuAl₂(001)", "about": "Part of a network of reactions for the thermal atomic layer deposition of CuAl2 on itself. The slab was cut from the crystal at rev-vdW-DF2's lattice (a = 6.044, c = 4.870 Å), and is 7.1 Å thick, with its lowest 55% of atoms held and Al outermost. In rev-vdW-DF2 it had the lowest surface energy of 29 endings of 9 low-index faces that aren't polar, each in its smallest cell, at chemical potentials midway between those of the film's equilibria with its two neighbouring solids. In rev-vdW-DF2's tests of this slab with Cl, CO and an adatom, a finer k-mesh than the energies' moved an energy of adsorption by up to 0.07 eV (5.8%), a wider cell (where the site was the same) by 0.02 eV (1.8%), and more held layers by 0.10 eV (8.0%), where the percentages are of those energies' mean size. The film is taken to be this form of the crystal, though it may grow in another, or be amorphous.", "method": "Plane-wave PAW DFT in our DFT code. rev-vdW-DF2 made the structures and vibrations, from starts that learned potentials proposed, and r²SCAN+rVV10, optB88-vdW and RPBE are single points on those structures. optB88-vdW is close kin to rev-vdW-DF2, so their agreement shows little. RPBE has no dispersion, so it binds large fragments too weakly, to the slab and to each other. A star marks what is adsorbed. Energies are electronic, with no zero-point energy unless they say so. PET-MAD ran with D3 dispersion. The slab is Al64Cu24, with its lowest 48 atoms held, in a cell of 1.46 nm² by 27.5 Å, with a dipole correction. Its k-mesh is 3×3 for structures and 3×3 for energies, which are extrapolated from a Gaussian smearing of 0.2 eV. Each energy had a search for lower electronic states. rev-vdW-DF2's also tested for a magnet, and the other methods have spin only where it found one. In a bond or a structure the slab's atoms are marked (s) and the layer's (l), and z is from the slab's highest atom under the layer alone. Atoms count as bonded within 1.22 times the sum of their covalent radii plus 0.1 Å, and hollows of different stacking aren't told apart. Wavenumbers are with the slab held still, so by the reduced mass the stretch of a bond to one of its atoms is too low, by up to about half where that atom is much the lighter. The layer is held still too, so the stretch of a heavy atom's bond to one of its light atoms can be several times too low. The layer serves as the surface. Its atoms stay near their places in the lowest arrangement found in which all touch the slab, and none of the slab's moves by over about 1.8 Å. Each energy is taken against that layer alone. Whatever the equation names is added to the whole layer. Whether such a layer would form, or last at a process's temperature, isn't tested here. Each reactant and product is at its lowest found, in a cell of its own with the whole layer.", "the_layer_alone_in_rev-vdW-DF2": {"copies_by_their_bonds": {"Cu to 2 Al": 9, "Cu to 4 Al and 1 Cu": 8, "Cu to 1 Al": 6, "Cu to 3 Al": 5, "Cu to 7 Al and 1 Cu": 2, "Cu to 6 Al and 1 Cu": 1, "Cu to 6 Al and 2 Cu": 1}, "contacts_of_bonding_length_between_copies": {"Cu–Cu": 73}, "it_rebuilds_the_face": "It moves atoms of the slab by up to about 1.6 Å."}, "search": "The learned potential PET-MAD began 18 scans and 40 guesses with the bonds half made, and refined the lowest. DFT tried 3 of its lowest paths, and a lower one may exist. Moves between sites are taken to be faster than the step.", "known_errors": ["Against 15 barriers of small molecules on Ru, Rh, Ir and NiAl, derived from measurements (three are those of functionals that match molecular beams, one of them RPBE), the mean absolute error was 0.41 eV (46% of the mean size) in rev-vdW-DF2, 0.50 (55%) in r²SCAN+rVV10, 0.35 (39%) in optB88-vdW and 0.16 (18%) in RPBE. On average rev-vdW-DF2 put the 7 from the gas 0.56 eV (77%) too low, the 5 splittings on the surface 0.29 eV (31%) too low and the 3 recombinations 0.28 eV (22%) too high. In rev-vdW-DF2, 29 differences between them of over 0.2 eV (0.87 on average) were 58% off, and 86% had the right sign. So rev-vdW-DF2 missed our pass mark (0.2 eV and 25%, with differences under 50% off and 85% right in sign). RPBE met it. Trends between faces are barely tested. No measured case had a halogen, a precursor or a large ligand, or was on Mo or a silicide.", "In all 26 whole reactions that were checked against tabulated enthalpies (of metal halides, carbonyls and RuO₄), all four methods put the way from the gaseous precursor to the film too far uphill, by a mean 1.6 to 1.9 eV a molecule (47% to 57% of the mean size). Their spread doesn't show this error, and how it's shared among the steps is unknown.", "That check is of clean faces. Among spectators only two values were checked, water's binding among O on Ru and CO's barrier to burning among O on Rh (with 0.44 of a layer, against the measured 0.5), and the mean absolute error was 0.18 eV (20% of the mean size) in rev-vdW-DF2, 0.33 (37%) in r²SCAN+rVV10, 0.18 (21%) in optB88-vdW and 0.27 (30%) in RPBE. These are too few for a pass.", "A lower arrangement may exist. A fragment that is no step's reactant has seldom had such a start.", "Of 161 random states and tops on covered faces, a search twice as long from another seed found one lower by over 0.1 eV for 29 (18%), by 1.12 eV at most, and only a higher one for 25. It found one for 1 of the 2 that had none.", "In 14 random cases with no spin in the narrower cells, VASP's r²SCAN+rVV10 gave the saddles' heights over their two ends within 0.008 eV of this program's on average (1.0% of their mean size), and 0.04 eV at worst."], "outcome": "The top is a saddle that was converged on DFT's forces, with a negative curvature along its mode. DFT relaxations from its two sides gave the structures before and after it. Those could stop at 0.05 eV/Å, so either may be a shelf and no true minimum.", "top_above_the_reactants_eV": {"covered": {"r²SCAN+rVV10": 0.4, "optB88-vdW": 0.6, "RPBE": 0.78}, "clean": {"rev-vdW-DF2": 0.16, "r²SCAN+rVV10": 0.1, "optB88-vdW": 0.23}}, "top_above_the_free_molecule_eV": {"covered": {"r²SCAN+rVV10": -1.93, "optB88-vdW": -0.95, "RPBE": 0.36, "signs": "differ, but only by RPBE's"}, "clean": {"rev-vdW-DF2": -0.82, "r²SCAN+rVV10": -1.03, "optB88-vdW": -0.8, "RPBE": 0.08}}, "top_above_the_products_eV": {"covered": {"r²SCAN+rVV10": 0.36, "optB88-vdW": -0.19, "RPBE": 0.0}, "clean": {"rev-vdW-DF2": 0.23, "r²SCAN+rVV10": 0.16, "optB88-vdW": 0.25, "RPBE": 0.38}}, "reaction_energy_eV": {"covered": {"r²SCAN+rVV10": 0.05, "optB88-vdW": 0.78, "RPBE": 0.78, "signs": "agree"}, "clean": {"rev-vdW-DF2": -0.06, "r²SCAN+rVV10": -0.05, "optB88-vdW": -0.02, "RPBE": -0.09}}, "rise_of_the_top_from_the_clean_face_eV": {"r²SCAN+rVV10": -0.89, "optB88-vdW": -0.16, "RPBE": 0.28, "signs": "differ, but only by RPBE's"}, "rates": {"about": "By transition-state theory, at kT/h over the highest in free energy of the top and the two sides, with no tunnelling, diffusion or count of equivalent paths. Where two fragments meet, a constant is per site, and is to be multiplied by both coverages. The adsorbate's atoms vibrate harmonically on a rigid slab, with imaginary modes and those under 50 cm⁻¹ raised to that, which understates the entropy of what is loosely bound. They leave out the layer's own vibrations and the entropy of its arrangements.", "°C": [200, 300, 400], "forward": {"rev-vdW-DF2_zero_point_change_to_the_top_eV": 0.0, "rev-vdW-DF2_prefactor_over_the_top_at_300_°C_per_s": "6.3e+12", "log10_rate_constant_per_s": {"rev-vdW-DF2": [7.2, 8.2, 8.9], "r²SCAN+rVV10": [8.5, 9.3, 9.8], "optB88-vdW": [5.2, 6.7, 7.8], "RPBE": [4.5, 5.9, 7.0], "range": [4.0, 3.4, 2.8], "range_without_RPBE": [3.3, 2.6, 2.0]}}, "backward": {"rev-vdW-DF2_zero_point_change_to_the_top_eV": 0.03, "rev-vdW-DF2_prefactor_over_the_top_at_300_°C_per_s": "3.6e+12", "log10_rate_constant_per_s": {"rev-vdW-DF2": [11.6, 11.8, 11.9], "r²SCAN+rVV10": [8.4, 9.1, 9.7], "optB88-vdW": [13.0, 13.1, 13.1], "RPBE": [12.2, 12.3, 12.3], "range": [4.6, 4.0, 3.4], "range_without_RPBE": [4.6, 4.0, 3.4]}}, "from_the_gas": {"about": "Of an ideal gas that is trapped at every collision, and then either leaves or takes this step, on 15 sites a nm².", "collisions_per_site_and_s_at_10_Pa": [9500.0, 8600.0, 8000.0], "log10_chance_per_collision": {"rev-vdW-DF2": [0.0, 0.0, 0.0], "r²SCAN+rVV10": [0.0, 0.0, 0.0], "optB88-vdW": [0.0, 0.0, -0.1], "RPBE": [-10.2, -9.3, -8.7], "range": [10.2, 9.3, 8.7], "range_without_RPBE": [0.0, 0.0, 0.1]}}}, "in_rev-vdW-DF2": {"apart": {"Al(CH3)3*": "Al to 4 Cu; C to 1 Cu (×3)", "Al(CH3)2*": "Al to 5 Cu; C to 1 Cu", "CH3*": "C to 3 Cu"}, "along_the_path": {"before": {"eV_against_the_top_on_the_structures_mesh": -0.1, "parting_Al1–C10_Å": 2.17, "bonded": "Al to 4 Cu; C to 1 Cu (×2)"}, "top": {"eV_against_the_top_on_the_structures_mesh": 0.0, "parting_Al1–C10_Å": 2.68, "bonded": "Al to 5 Cu; C to 1 Cu (×2)"}, "after": {"eV_against_the_top_on_the_structures_mesh": -0.36, "parting_Al1–C10_Å": 4.48, "bonded": "Al to 4 Cu; C to 1 Cu; C to 3 Cu"}}, "at_the_top": {"bonds_to_the_slab_Å": {"Al1–Cu(l)": [2.45, 2.54, 2.6, 2.65, 2.92], "C6–Cu(l)": [2.13], "C10–Cu(l)": [2.02]}, "own_bonds_Å": {"Al1–C2": 1.98, "Al1–C6": 2.11}, "bader_charge_e": 0.32, "bader_charges_e": {"Al1": 1.97, "C2": -0.69, "C6": -0.66, "C10": -0.35}, "work_function_eV": {"the_layer_alone": 4.74, "with_it": 4.47}, "wavenumbers_cm-1": "93i 75 79 100 123 145 151 160 194 205 217 301 400 449 537 586 597 614 641 670 688 1162 1167 1186 1360 1367 1387 1388 1393 1402 2857 2878 2915 2944 2951 2988 2993 2997 3020", "structure_Å": "Al1 0.00 0.00 3.49; C2 0.12 -1.56 4.70; H3 0.93 -2.26 4.45; H4 0.26 -1.24 5.75; H5 -0.83 -2.13 4.65; C6 -0.82 1.52 4.70; H7 -1.40 2.46 4.60; H8 0.15 1.86 5.10; H9 -1.34 0.92 5.46; C10 2.53 0.77 3.92; H11 3.49 0.22 3.87; H12 1.97 0.28 4.73; H13 2.76 1.81 4.23; Cu(l) 1.37 -1.35 1.74; Cu(l) -1.62 1.68 2.73; Cu(l) 1.76 1.19 2.10; Cu(l) -2.39 -0.56 1.91; Cu(l) -0.26 0.24 0.87"}}, "notes": ["Where a top lies below the reactants or the products, the barrier is only the rise to the higher of those."], "doubts": ["Some of these results are doubtful; see the notes after them."], "notes_on_the_results": {"doubts": ["Al(CH3)3* moves distant atoms of the slab or the layer by up to 1.21 Å, so its energy may include a change of the face itself.", "In rev-vdW-DF2 1 of 5 starts of Al(CH3)3* didn't stay as they were. The lowest of those moved an atom of the surface by 2.0 Å, 0.01 eV below the given state, which may be short-lived.", "Al(CH3)2* moves distant atoms of the slab or the layer by up to 1.44 Å, so its energy may include a change of the face itself.", "In rev-vdW-DF2 2 of 5 starts of Al(CH3)2* didn't stay as they were. The lowest of those moved an atom of the surface by 1.7 Å, 0.29 eV below the given state, which may be short-lived.", "CH3* moves distant atoms of the slab or the layer by up to 1.1 Å, so its energy may include a change of the face itself.", "The top moves distant atoms of the slab or the layer by up to 0.82 Å, so its energy may include a change of the face itself.", "The layer itself may not last. In rev-vdW-DF2 a structure of it in which one of the slab's atoms left its site lay 0.98 eV lower, and was set aside."]}, "run_times": ["a search for a fragment's layers with the learned potential PET-MAD (123 atoms): 3,510 s on 16 vCPUs (AMD EPYC).", "anneals by molecular dynamics, and relaxations with a learned potential, and not DFT (120 atoms): 101 s on one shared H100.", "relaxations with a learned potential, and not DFT (120 atoms): 2 s on one shared H100.", "rev-vdW-DF2 relaxation of a slab in our DFT code, 4 runs (120 atoms): 137 to 275 s each on 32 vCPUs (AMD EPYC).", "rev-vdW-DF2 single point on a slab in our DFT code, with a search for lower electronic states, 6 runs (120 to 133 atoms): 55 to 644 s each on 16 vCPUs (AMD EPYC, Intel Xeon).", "a search for a fragment's poses with the learned potential PET-MAD (133 atoms): 2,953 s on 16 vCPUs (Intel Xeon).", "a search for a step's saddles with the learned potential PET-MAD (133 atoms): 1,147 s on 16 vCPUs (AMD EPYC).", "rev-vdW-DF2 search for a saddle and its ends in our DFT code, with the learned potential PET-MAD choosing the steps (133 atoms): 3,205 s on 32 vCPUs (Intel Xeon).", "r²SCAN+rVV10 single point on a slab in our DFT code, with a search for lower electronic states, 3 runs (120 to 133 atoms): 236 to 368 s each on 16 vCPUs (AMD EPYC).", "optB88-vdW single point on a slab in our DFT code, with a search for lower electronic states, 3 runs (120 to 133 atoms): 73 to 127 s each on 16 vCPUs (AMD EPYC, Intel Xeon).", "RPBE single point on a slab in our DFT code, with a search for lower electronic states, 3 runs (120 to 133 atoms): 90 to 211 s each on 16 vCPUs (AMD EPYC, Intel Xeon).", "rev-vdW-DF2 force constants of an adsorbate by finite differences in our DFT code, 3 runs (133 atoms): 862 to 1,147 s each on 16 vCPUs (AMD EPYC).", "rev-vdW-DF2 relaxation of a slab in our DFT code (120 atoms): 202 s on 16 vCPUs (AMD EPYC)."]}